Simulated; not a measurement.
{"formula": "Cs2Bi2US6", "space_group": "C2/m", "property": "magnetic ordering temperature, exchange couplings and magnons", "method": {"name": "r²SCAN+rVV10 fit to collinear orders' energies, with a classical Monte Carlo", "program": "The DFT code and UppASD 6.0.2", "known_error": "Our tests had too few crystals with such spins to give its error."}, "notes": ["These values belong to the calculated collinear order, which may well not be the real one, and another order would have others.", "The couplings are from the energies of collinear orders, with the relaxed crystal held. 10 runs were made, in cells of up to 22 atoms. The k-meshes have 12 to 18 points.", "The Curie–Weiss temperature is much rougher than an ordering temperature, and can have the wrong sign where couplings compete.", "With the same couplings, quantum spins S would have mean-field and Curie–Weiss temperatures (S + 1)/S times as large as these classical ones.", "The remaining notes are on the crystal's structure and ground state.", "A partly filled 5f shell has several states in r²SCAN, and a calculation can end in one that is up to 0.1 eV per atom above the lowest, with another gap and another ranking of the magnetic orders.", "The ground state's moments on uranium are the spins alone, without the orbital moments that spin–orbit coupling brings. The real moments on uranium, and their order, may be quite different, or they may vanish.", "r²SCAN puts the filled 5f levels of uranium too high and the empty ones too low, so the real gap may be much wider than r²SCAN's.", "The ground state's two gaps alone don't show whether spin–orbit coupling has inverted the bands.", "With spin–orbit coupling a gap in r²SCAN+rVV10 is usually too narrow, unless the bands are inverted, so it needn't be nearer the real one than the gap without.", "r²SCAN+rVV10 can choose the wrong magnetic order, or give one to a crystal that really has none."], "caution": "Some of these results are doubtful; see the notes after them.", "structure": {"cell": {"a": 7.088, "b": 12.218, "c": 8.525, "beta": 106.63}, "sites": [["Cs", "4g", 0, 0.1705, 0], ["Bi", "4h", 0, 0.3325, 0.5], ["U", "2c", 0, 0, 0.5], ["S", "4i", 0.2581, 0, 0.317], ["S", "8j", 0.2261, 0.1611, 0.6847]], "relaxed_in": "r²SCAN+rVV10", "starting_structure": "a calculated one from the Alexandria database"}, "values": {"neel_temperature_K": null}, "ground_state": {"method": "r²SCAN+rVV10", "program": "dft", "energy_above_hull_meV_per_atom": 0, "magnetic_order": "antiferromagnetic"}, "notes_on_the_results": {"notes": ["Because of the f moments of U, none of the figures below is given as a value.", "They are fitted to E = −Σ J e·e over pairs of unit vectors, so a positive J favours parallel spins. There are 4 couplings, out to 9.4 Å, which take in those of longer bonds. Of the couplings, 1 is too small to tell from none, and taken as none. The fit misses the energies by 0.00 meV per spin, where those energies span 0.92 meV per spin. The spins are U 2.0 μB, by the orders' net moments. Spin–orbit coupling is left out, and the functional describes the f moments of U badly, so what follows may be far from the truth.", "The chief couplings in meV, each with the first atom's number of such neighbours and how their spins lie: U–U −0.22 (4 at 7.06 Å, opposed), −0.15 (2 at 7.09 Å, parallel), −0.01 (2 at 9.40 Å, parallel).", "All of one atom's couplings add up to: U +0.57 meV. In such a sum each counts as positive where it favours this order. In the model, parallel spins lie 0.89 meV per spin above this order, with the structure held.", "Cooled in UppASD, the model ends in a spiral or canted state, 0.04 meV per spin below this order. That gain is 12.8% of the cooled state's energy. In that state the U–U pairs at 7.06 Å that are opposed in this order have a mean cosine of −0.75, and the U–U pairs at 7.09 Å that are parallel in this order have a mean cosine of +0.12.", "In a classical Monte Carlo (UppASD) the cooled state orders at 0.96 K, against 2.5 K in mean field. That state isn't the collinear order that was calculated. The Curie–Weiss temperature is −4.7 K for these classical spins.", "The remaining notes are on the crystal's structure and ground state.", "The spins lie 7.1 Å or more apart and hardly couple, so they would be paramagnetic at all but the lowest temperatures."]}, "run_times": {"this_property": ["r²SCAN+rVV10 single point, 10 runs (22 atoms, spin-polarised): from 12 s (12 k-points) to 62 s (18 k-points) on 16 vCPUs, summing to 5.2 min.", "UppASD, classical Heisenberg Monte Carlo temperature scan with the model's ground state (2 spins and 8 couplings per cell, supercells of some thousands of spins): 41 s on 16 vCPUs (AMD EPYC).", "Together these used 93 vCPU-minutes."]}}